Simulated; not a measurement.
{"formula": "Ti4ZnBi2", "space_group": "I4/mcm", "property": "plasma frequency and Fermi velocity", "method": {"name": "r²SCAN", "program": "The DFT code and BoltzTraP2 26.3.1", "known_error": "In our tests on 28 metals, its plasma frequencies missed the measured ones by 13% in the median and were mostly too high, most of all in the magnets Fe and FeSn, at 1.7 and 2.6 times the measured."}, "notes": ["BoltzTraP2 interpolated the bands from 1170 irreducible k-points. The sums over the Fermi surface are at 300 K, without spin–orbit coupling. The plasma frequency is Drude's, unscreened. All electrons are taken to have one mean free path λ, which isn't calculated. Correlations that make electrons heavier are left out.", "These are the figures of the magnetic order that is given, and can change much with that order.", "The remaining notes are on the crystal's structure and ground state.", "r²SCAN can give a metal moments that are too large, or that the real one lacks, and can choose the wrong order."], "structure": {"cell": {"a": 10.629, "c": 5.008}, "sites": [["Ti", "16k", 0.0869, 0.2062, 0], ["Zn", "4a", 0, 0, 0.25], ["Bi", "8h", 0.1403, 0.6403, 0]], "relaxed_in": "r²SCAN", "starting_structure": "a calculated one, made by putting other elements into a structure from the Materials Project or the Crystallography Open Database and relaxing it with the learned potential PET-OMat"}, "values": {"plasma_frequency_eV": 2.04, "rms_fermi_velocity_1e5_m_per_s": 2.21, "resistivity_times_mean_free_path_1e-16_ohm_m2": 30.0, "lowest_plasma_frequency_eV": 1.6, "highest_plasma_frequency_eV": 2.72, "resistivity_times_mean_free_path_along_best_axis_1e-16_ohm_m2": 21.3, "resistivity_times_mean_free_path_along_worst_axis_1e-16_ohm_m2": 37.7, "spin_polarisation_of_current_percent": 2}, "ground_state": {"method": "r²SCAN", "program": "dft", "energy_above_hull_meV_per_atom": 0, "magnetic_order": "ferromagnetic"}, "notes_on_the_results": {"notes": ["The plasma frequency is 1.60 eV in the ab plane and 2.72 along c, with a root mean square of 2.04.", "The resistivity times λ is 37.7 × 10⁻¹⁶ Ω m² in the ab plane and 21.3 along c, with a harmonic mean of 30.0.", "The mean plasma frequency is 1.46 eV for the majority spin and 1.43 eV for the minority spin, which add in squares. In these sums the two spins have 0.23 and 0.43 states per eV and atom, with root-mean-square velocities of 2.68 and 1.91 × 10⁵ m/s. With one relaxation time, the current's spin polarisation is 2%, in favour of the majority spin."]}, "run_times": {"this_property": ["r²SCAN single point with band energies, 10 runs (14 atoms, 320 k-points, spin-polarised): from 24 s (bands at 42 k-points) to 82 s (bands at 585 k-points) on 16 vCPUs (AMD EPYC), summing to 9.6 min.", "BoltzTraP2, band interpolation and Boltzmann transport, 5 runs (14 atoms, 16 bands): from 4 s (42 irreducible k-points) to 14 s (1,170 irreducible k-points) on 4 vCPUs (AMD EPYC), summing to 32 s.", "Together these used 2.6 vCPU-hours."]}}